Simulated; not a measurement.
{"formula": "Y6FeBi2", "space_group": "P-62m", "property": "orbital make-up of the electronic states", "method": {"name": "r²SCAN+rVV10, with Löwdin's projections of the states", "program": "our DFT code", "known_error": "In our tests on 61 crystals, our DFT code and VASP agreed within 0.05 eV on a centre and 1 point on a share nine times in ten, but another choice of orbitals often changes a share by 10 to 60% of itself, and typically moves a centre by 0.1 eV, or by 0.3 for an early metal's d and 0.7 for a metal's p."}, "notes": ["Our DFT code projects the states on free atoms' orbitals, made orthogonal by Löwdin's method, and our own script averages over energy, so counts and shares are approximate.", "A shell's centre is the mean energy of the middle 80% of its filled states, over all its element's atoms, and its marks are the means around their 10% and 90% points. Its count includes its share of the bonds, so a formally empty shell has one too.", "Energies are from the Fermi level, and states are counted down to −12 eV, or −17 for Y 4d, Bi 6s and Bi 6p. A shell may have gaps between its marks, so its centre is a mean and needn't be a level. Weight in a distant band can pull a mark far out, and the centre too.", "Densities of states are of both spins, and are converged to about 5%, except beside narrow peaks and in dips. Those at the Fermi level are averaged over about 0.1 eV, so beside a steep edge they take in its tail.", "The rest of the states lies in shells that aren't named, such as most elements' outer s, or in no orbital, as between the atoms. Most metals' empty p shells aren't projected on, so their neighbours' counts and shares take in part of that weight.", "The d shell of Y is wide enough to take in part of the neighbours' states, so its weight in the filled states and at the Fermi level can be too high.", "These states are calculated without spin–orbit coupling, which would split Bi 6p.", "The remaining notes are on the crystal's structure and ground state.", "r²SCAN puts the magnetic metals Cr, Fe and Co too low in energy beside many of their compounds, so one that has been made can seem unstable, most of all where that element is among its competing phases.", "r²SCAN+rVV10 can give a metal moments that are too large, or that the real one lacks, and can choose the wrong order."], "caution": "The crystal's structure or ground state is in some doubt; see the notes after the results.", "values": {"filled_shells": {"Y 4d": {"electrons_per_atom": 2.1, "centre_eV": -1.67, "lower_mark_eV": -4.4, "upper_mark_eV": -0.4}, "Fe 3d": {"electrons_per_atom": 6.6, "centre_eV": -2.7, "lower_mark_eV": -3.5, "upper_mark_eV": -0.9}, "Bi 6s": {"electrons_per_atom": 1.6, "centre_eV": -11.48, "lower_mark_eV": -11.8, "upper_mark_eV": -10.5}, "Bi 6p": {"electrons_per_atom": 3.8, "centre_eV": -3.11, "lower_mark_eV": -4.3, "upper_mark_eV": -1.5}}, "states_at_the_fermi_level_per_eV_per_atom": 0.63, "mean_states_per_eV_per_atom_in_ranges_from_the_fermi_level": {"−1.5 to 0 eV": 0.85, "−0.3 to 0 eV": 0.47, "0 to 0.3 eV": 0.92, "0 to 1.5 eV": 0.96}, "shares_at_the_fermi_level_percent": {"Y 4d": 77, "Fe 3d": 9, "Bi 6p": 3, "the rest": 10}, "states_at_the_fermi_level_per_eV_per_atom_of_its_element": {"Y 4d": 0.72, "Fe 3d": 0.53, "Bi 6s": 0.008, "Bi 6p": 0.085}}, "structure": {"cell": {"a": 8.318, "c": 4.22}, "sites": [["Y", "3f", 0.4011, 0, 0], ["Y", "3g", 0.7647, 0, 0.5], ["Fe", "1a", 0, 0, 0], ["Bi", "2d", "1/3", "2/3", 0.5]], "relaxed_in": "r²SCAN+rVV10", "starting_structure": "a calculated one from the Materials Project"}, "ground_state": {"method": "r²SCAN+rVV10", "program": "our DFT code", "energy_above_hull_meV_per_atom": 15, "magnetic_order": "ferrimagnetic"}, "notes_on_the_results": {"notes": ["Within 1.5 eV of the Fermi level the density of states, per eV and atom and averaged over about 0.1 eV, is highest (1.34) at +0.45 eV. It stays above half of that from +0.03 to +1.13 eV. Within 1.5 eV of the Fermi level it is lowest (0.38) at −0.30 eV.", "The remaining notes are on the crystal's structure and ground state.", "A distortion to a lower symmetry shifts atoms by up to 0.06 Å, which is averaged out in the structure that is given."]}, "run_times": {"this_property": ["Our DFT code, r²SCAN+rVV10 single point with density of states, with its SCF unconverged (36 atoms, 135 k-points, 384-point k-mesh for the density of states, spin-polarised): 41 min on 16 vCPUs (AMD EPYC).", "Our DFT code, r²SCAN+rVV10 single point with density of states (36 atoms, 135 k-points, 384-point k-mesh for the density of states, spin-polarised): 32 min on 32 vCPUs (AMD EPYC).", "Together these used 28 vCPU-hours."]}}